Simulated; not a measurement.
{"formula": "Cs3SnGe2Cl9", "space_group": "P-3m1", "property": "relaxed structure and formation energy", "method": {"name": "r²SCAN+rVV10", "program": "dft"}, "notes": ["A learned potential took the relaxation's first steps, and DFT finished it. No distortion of lower symmetry was looked for, except any that an order of spins or orbitals brings, so the crystal may be unstable against one.", "The values with spin–orbit coupling rest on a further run, with no atom moved. All the others leave it out.", "The hull is built from a list of measured and predicted phases of these elements, in the same method. Most of those were relaxed by a learned potential and then loosely by DFT, which in a few left the potential's cell as it was.", "A label such as Cs1 counts that element's sites, in the structure's order.", "The formation energy is relative to bcc Cs, grey Sn, diamond Ge and Cl₂ molecules.", "Our list of phases has no other structure of this formula, so none was compared.", "With spin–orbit coupling a gap in r²SCAN+rVV10 is usually too narrow, so it needn't be nearer the real one than the gap without."], "caution": "Some of these results are doubtful; see the notes after them.", "structure": {"cell": {"a": 7.529, "c": 9.227}, "sites": [["Cs", "1a", 0, 0, 0], ["Cs", "2d", "1/3", "2/3", 0.3285], ["Sn", "1b", 0, 0, 0.5], ["Ge", "2d", "1/3", "2/3", 0.8398], ["Cl", "3e", 0.5, 0, 0], ["Cl", "6i", 0.1718, 0.8282, 0.6735]], "relaxed_in": "r²SCAN+rVV10", "before_relaxation": {"source": "a calculated one from the Alexandria database", "space_group": "P-3m1", "cell": {"a": 7.677, "c": 9.417}, "sites": [["Cs", "1a", 0, 0, 0], ["Cs", "2d", "1/3", "2/3", 0.3281], ["Sn", "1b", 0, 0, 0.5], ["Ge", "2d", "1/3", "2/3", 0.8394], ["Cl", "3e", 0.5, 0, 0], ["Cl", "6i", 0.1717, 0.8283, 0.6736]]}}, "values": {"formation_energy_eV_per_atom": -1.62, "energy_above_hull_meV_per_atom": 43, "cohesive_energy_eV_per_atom": 3.34, "band_gap_eV": 0.83, "gap_is_direct": true, "least_direct_gap_eV": 0.83, "density_g_per_cm3": 3.6, "volume_Å3_per_atom": 30.2, "magnetic_order": "none", "formation_energy_with_spin_orbit_eV_per_atom": -1.617, "band_gap_with_spin_orbit_eV": 0.61, "least_direct_gap_with_spin_orbit_eV": 0.61, "dimensions_of_bonding": 3, "is_polar": false, "nearest_neighbours_Å": {"Ge–Cl": 2.61, "Sn–Cl": 2.75, "Cs–Cl": 3.73}, "neighbours": {"Cs1": "12 Cl (6 at 3.75 and 6 at 3.76 Å) [CsCl₁₂ cuboctahedron]", "Cs2": "12 Cl (3 at 3.73, 6 at 3.76 and 3 at 3.82 Å) [CsCl₁₂ cuboctahedron]", "Sn": "6 Cl at 2.75 Å [SnCl₆ octahedron]", "Ge": "6 Cl (3 at 2.61 and 3 at 2.63 Å) [GeCl₆ octahedron]", "Cl1": "2 Ge at 2.63 Å (180° apart) and 4 Cs (2 at 3.73 and 2 at 3.76 Å)", "Cl2": "1 Ge at 2.61 Å, 1 Sn at 2.75 Å (Ge–Cl–Sn 179°) and 4 Cs (1 at 3.75, 2 at 3.76 and 1 at 3.82 Å)"}, "lowest_mixture_of_other_formulas": [{"formula": "Cs2SnCl6", "space_group": "Fm-3m", "share_of_atoms": 0.6, "formation_energy_eV_per_atom": -1.883, "structure_is_from": "the Materials Project"}, {"formula": "CsGeCl3", "space_group": "R3m", "share_of_atoms": 0.333, "formation_energy_eV_per_atom": -1.599, "structure_is_from": "the Materials Project"}, {"formula": "Ge", "share_of_atoms": 0.067}], "energy_above_that_mixture_meV_per_atom": 43}, "notes_on_the_results": {"notes": ["Through its 6 Cl, Sn shares corners with 6 Ge. Through its 6 Cl, Ge shares corners with 3 Sn and 3 Ge (Ge–Cl–Ge 180°). That count leaves out Cs.", "No moments survive from a start with parallel spins.", "The band gap is direct, at A.", "At its size, the gap in r²SCAN+rVV10 is typically 20 to 40% too narrow, by our tests, and can be under half the real one."], "on_the_method": {"known_error": "On compounds with a large volume per atom in our tests, it missed measured formation enthalpies by 0.06 eV per atom and volumes by 1.7% on average. Its competing phases and elements may have used any of our builds. Put on one zero, their energies agreed within 0.13 meV per atom in nine of ten, but about one magnetic run in fifty ended in another state."}}, "run_times": {"relaxation_and_ground_state": ["The learned potential PET-MAD, first guess at the structure, which DFT may not use (15 atoms): 16 s on 4 vCPUs (AMD EPYC).", "r²SCAN+rVV10 single point, 3 runs (15 atoms): from 7 s (36 k-points) to 13 s (18 k-points, spin-polarised) on 4 vCPUs (AMD EPYC), summing to 30 s.", "r²SCAN+rVV10 relaxation (15 atoms, 4×4×4 k-mesh, 5 steps): 13 s on 16 vCPUs (Intel Xeon).", "r²SCAN+rVV10 single point with band energies (15 atoms, 4×4×4 k-mesh, bands at 38 k-points): 13 s on 16 vCPUs (Intel Xeon).", "r²SCAN+rVV10 single point with band energies (15 atoms, 4×4×4 k-mesh, bands at 3 k-points): 9 s on 4 vCPUs (AMD EPYC).", "r²SCAN+rVV10+SOC single point with band energies, 2 runs (15 atoms, 36 k-points): 15 s (bands at 7 k-points) and 22 s (with a search for the band edges over many further k-points) on 16 vCPUs (Intel Xeon).", "Together these used 20 vCPU-minutes."]}}